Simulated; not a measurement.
{"formula": "Zr2Cr2Si2C", "space_group": "C2/m", "property": "Bader charges", "method": {"name": "r²SCAN, with Bader's analysis of the density", "program": "our DFT code", "known_error": "In our tests on over 100 crystals, our DFT code's and VASP's mean charges of an element differed by 0.01 e in the median, and by about 0.3 e at most, in perchlorates, where our DFT code's match a calculation with all the electrons."}, "notes": ["A Bader charge is not an oxidation state: in a salt it's usually smaller, and in an alloy it also counts how the atoms share the space.", "Our own script averages the atoms' charges, and gives any maximum of the density on a bond between two like atoms of a non-metal or metalloid to those atoms.", "Electrons between the atoms, as in an electride, count as an atom's unless the density has a maximum there.", "The remaining notes are on the crystal's structure and ground state.", "r²SCAN puts the magnetic metals Cr, Fe and Co too low in energy beside many of their compounds, so one that has been made can seem unstable, most of all where that element is among its competing phases.", "r²SCAN can give a metal moments that are too large, or that the real one lacks, and can choose the wrong order."], "values": {"mean_charges_e": {"Zr": 1.65, "Cr": 0.49, "Si": -1.24, "C": -1.8}, "mean_basin_volumes_Å3": {"Zr": 13.8, "Cr": 11.3, "Si": 18.9, "C": 12.9}}, "structure": {"cell": {"a": 10.231, "b": 3.652, "c": 6.574, "beta": 124.7}, "sites": [["Zr", "4i", 0.4308, 0, 0.7061], ["Cr", "4i", 0.2086, 0, 0.0858], ["Si", "4i", 0.1393, 0, 0.6652], ["C", "2a", 0, 0, 0]], "relaxed_in": "r²SCAN", "starting_structure": "a calculated one from the Alexandria database"}, "ground_state": {"method": "r²SCAN", "program": "our DFT code", "energy_above_hull_meV_per_atom": 68, "magnetic_order": "antiferromagnetic"}, "run_times": {"this_property": ["Our DFT code, r²SCAN single point with Bader charges (14 atoms, 540 k-points, spin-polarised): 91 s on 16 vCPUs (AMD EPYC)."]}}